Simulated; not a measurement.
{"formula": "CaNi2O3(O2)", "space_group": "Pmmn", "property": "band gap and magnetic moments under pressure", "method": {"name": "r²SCAN+U (U = 2.4 eV on Ni), from cells of slightly less and more volume with the shape and atoms relaxed, at 0 K", "program": "dft", "known_error": "In our tests of r²SCAN on nine mostly stiff crystals without moments, the gap's dE/d ln V was on average 1.0 eV from the measured one and its dE/dP 7 meV per GPa, though a soft crystal's error per GPa can be many times that, and those tests say nothing of a magnet's slopes."}, "notes": ["The remaining notes are on the crystal's structure and ground state.", "In our tests on oxides, the gap in r²SCAN with a U missed measured ones by 0.5 eV on average, and was about as often too wide as too narrow.", "r²SCAN+U can choose the wrong magnetic order, or give one to a crystal that really has none."], "values": {"gap_slope_with_pressure_meV_per_GPa": 41.1, "gap_slope_with_log_volume_eV": -3.88, "least_direct_gap_slope_with_log_volume_eV": -3.88, "log_moment_slope_with_log_volume": 0.85, "hydrostatic_bulk_modulus_GPa": 94.5}, "structure": {"origin_choice": 2, "cell": {"a": 3.633, "b": 10.413, "c": 5.433}, "sites": [["Ca", "2a", 0.25, 0.25, 0.0584], ["Ni", "4e", 0.25, 0.6002, 0.5134], ["O", "2b", 0.25, 0.75, 0.6811], ["O", "4e", 0.25, 0.068, 0.3955], ["O", "4e", 0.25, 0.6792, 0.1881]], "relaxed_in": "r²SCAN+U (U = 2.4 eV on Ni)", "starting_structure": "a calculated one from the Alexandria database"}, "ground_state": {"method": "r²SCAN+U", "program": "dft", "energy_above_hull_meV_per_atom": 124, "band_gap_eV": 0.39, "magnetic_order": "antiferromagnetic"}, "notes_on_the_results": {"notes": ["With 1% less and more volume (steps of 0.01 in ln V), and the shape and atoms relaxed, in the same magnetic order, the pressure changes by +0.97 and −0.92 GPa, which is a bulk modulus of 94.5 GPa. Each 1% of volume changes a by 0.12%, b by 0.36% and c by 0.52%.", "The r²SCAN+U gap changes by +39 meV when squeezed and by −39 meV when stretched, so dE/d ln V is −3.88 eV and dE/dP is 41.1 meV per GPa.", "The gap stays direct, so the least direct gap has nearly the same slope.", "The integral of the spin density's size, which is 0.32 μB per atom, changes by −0.83% when squeezed and by +0.87% when stretched, so d ln m/d ln V is 0.85."]}, "run_times": {"this_property": ["r²SCAN+U relaxation in a fixed cell, 7 runs (32 atoms, 96 k-points, spin-polarised): from 23 s (1 step) to 72 s (5 steps) on 16 vCPUs (AMD EPYC), summing to 5.0 min.", "r²SCAN+U single point with band energies, 3 runs (32 atoms, 96 k-points, bands at 50 k-points, spin-polarised): 43 to 54 s each on 16 vCPUs (AMD EPYC), summing to 2.4 min.", "Together these used 2.0 vCPU-hours."]}}